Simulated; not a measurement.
{"formula": "Sr2RuGa3", "space_group": "P6_3/mmc", "property": "electric field gradients and quadrupole couplings", "method": {"name": "r²SCAN", "program": "dft", "known_error": "In our tests on 74 crystals, 83 quadrupole couplings of various elements lay typically 10% from the measured ones, and within 25% four times in five, though small ones can be far off."}, "notes": ["The gradients are for atoms at rest. Vzz is the tensor's principal value of largest size. A coupling is the size of eQVzz/h, for the isotope's tabulated quadrupole moment Q (Stone, IAEA, INDC(NDS)-0833, 2021)."], "caution": "Some of these results are doubtful; see the notes after them.", "structure": {"cell": {"a": 5.85, "c": 8.76}, "sites": [["Sr", "4f", "1/3", "2/3", 0.0485], ["Ru", "2a", 0, 0, 0], ["Ga", "6h", 0.8502, 0.7004, 0.25]], "relaxed_in": "r²SCAN", "starting_structure": "a calculated one from the Alexandria database"}, "values": {"sites": {"Sr": {"Vzz_1e21_V_per_m2": 5.05, "asymmetry": 0.0, "isotope": "87Sr", "quadrupole_coupling_size_MHz": 37.2, "highest_NQR_line_MHz": 6.2}, "Ru": {"Vzz_1e21_V_per_m2": -6.29, "asymmetry": 0.0, "isotope": "101Ru", "quadrupole_coupling_size_MHz": 70.0, "highest_NQR_line_MHz": 21.0}, "Ga": {"Vzz_1e21_V_per_m2": -11.4, "asymmetry": 0.27, "Vzz_axis": "along c", "isotope": "69Ga", "quadrupole_coupling_size_MHz": 47.3, "highest_NQR_line_MHz": 23.9}}}, "ground_state": {"method": "r²SCAN", "program": "dft", "energy_above_hull_meV_per_atom": 63, "magnetic_order": "none"}, "notes_on_the_results": {"notes": ["By Löwdin's projections, Ga's p orbital along the axis of Vzz holds 0.87 electrons, and the two across it 0.64 each on average. These counts move charge from anions to cations, so they compare only between sites with like neighbours, and to about 0.03 electron. In our tests such counts followed large changes of a gradient, but not always those of about 10%.", "At Sr and Ru, a coarser mesh of k-points may change the gradient by up to a quarter, or by 0.04 × 10²¹ V/m² where it is small."]}, "run_times": {"this_property": ["r²SCAN single point with electric field gradients (12 atoms, 968 k-points): 11 s on 16 vCPUs (AMD EPYC).", "r²SCAN single point with electric field gradients (12 atoms, 486 k-points): 20 s on 4 vCPUs (AMD EPYC).", "r²SCAN single point (12 atoms, 486 k-points): 29 s on 4 vCPUs (AMD EPYC).", "Together these used 6.2 vCPU-minutes."]}}